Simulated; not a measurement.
{"formula": "Y3Co4Si4", "space_group": "Immm", "property": "magnetocrystalline anisotropy and orbital moments", "method": {"name": "r²SCAN with spin–orbit coupling, in the projected form, by second variation, summed by tetrahedra", "program": "dft", "known_error": "On 20 ferromagnetic metals in our tests, given their measured structures and orders, it had the measured easy direction for 16 and the anisotropy constant within a factor of two for 10, but another order can reverse its sign. r²SCAN has no unique form for spins that can tilt. On 60 random magnets with small cells, in the DFT code but with smearing, older PAW data and coarser k-meshes, the spin–orbit part in its multicollinear form, which we trust less, differed from the projected form's by a median of 21%, and had the other sign for 6. In the projected form, second variation came within 10% of self-consistent runs for 56 of the 58 of those that had both."}, "notes": ["The anisotropy is for 0 K, and includes the dipolar energy. We haven't tested the orbital moments against measurements.", "An element's sites are numbered as they come in the structure.", "The remaining notes are on the crystal's structure and ground state.", "r²SCAN puts the magnetic metals Cr, Fe and Co too low in energy beside many of their compounds, so one that has been made can seem unstable, most of all where that element is among its competing phases.", "r²SCAN can give a metal moments that are too large, or that the real one lacks, and can choose the wrong order."], "caution": "Some of these results are doubtful; see the notes after them.", "values": {"anisotropy_constant_MJ_per_m3": 0.024, "anisotropy_energy_meV_per_magnetic_atom": 0.013, "easy_axis": "c", "hard_axis": "b", "direction_is_clear_of_the_k_point_error": false, "spin_magnetisation_T": 0.1, "orbital_moments_μB": {"spins along c": {"Y1": -0.004, "Y2": -0.006, "Co2": 0.075}, "spins along a": {"Y1": -0.009, "Y2": -0.006, "Co2": 0.053}}}, "structure": {"cell": {"a": 3.869, "b": 3.949, "c": 23.449}, "sites": [["Y", "2a", 0, 0, 0], ["Y", "4j", 0.5, 0, 0.3519], ["Co", "4i", 0, 0, 0.25], ["Co", "4j", 0.5, 0, 0.0999], ["Si", "4i", 0, 0, 0.4491], ["Si", "4j", 0.5, 0, 0.1993]], "relaxed_in": "r²SCAN", "starting_structure": "a calculated one from the Alexandria database"}, "ground_state": {"method": "r²SCAN", "program": "dft", "energy_above_hull_meV_per_atom": 72, "magnetic_order": "ferromagnetic"}, "notes_on_the_results": {"notes": ["Spin–orbit coupling is added to the collinear state by second variation. In r²SCAN the spin moments within atomic spheres are Y1 −0.07, Y2 −0.05, Co1 −0.11, Co2 1.05 μB.", "The easiest direction comes out as c. Spins along a cost 0.0134 meV per magnetic atom more, and along b, the hardest, 0.0421. The barrier between the first two is K = 0.0239 MJ/m³, to within about 0.0172 from the k-points and how they are summed. K is too near its error, so which direction is easier isn't settled.", "In meV per magnetic atom, the energy along a less that along c is made of +0.0223 from spin–orbit coupling in second variation with smearing, −0.0074 from removing the smearing and −0.0015 from the dipolar fields between the atoms (without a sample's shape). Half the change in each element's spin–orbit energy is Y +0.0084, Co +0.0200, Si −0.0045. That splits what two elements cause together equally between them, and would add up to the first part if second order were exact.", "Orbital moments are means over a site's atoms, projected on orthogonalised (Löwdin) atomic orbitals, in second variation, and positive where parallel to the atom's spin.", "The anisotropy field 2|K|/M would be 0.63 T and the hardness 1.82, but no field, magnetic hardness or energy product is given as a value, since K's sign isn't settled.", "The dipolar part is summed over the spin density of the run without spin–orbit coupling. It leaves out each atom's field on itself, taking an atom to be all the points that lie nearest to it. With touching spheres as the atoms, it would be −0.0002 meV per magnetic atom, in place of −0.0015.", "In its projected form, r²SCAN sees the spin density only along the direction that is being tested, so a tilt of the spins away from that direction has no exchange field.", "The finest k-mesh has 1,600 points. The directions' energies are summed on it by tetrahedra, which have no smearing but converge more slowly with the k-mesh. The density, the spin and orbital moments and the elements' shares have a Gaussian smearing of 0.1 eV. The PAW data and the cutoff, of 561 eV, are the defaults of the DFT code."]}, "run_times": {"this_property": ["r²SCAN single point (11 atoms, 200 k-points, spin-polarised): 87 s on 4 vCPUs (Intel Xeon).", "NumPy and SciPy, dipolar sum over the spin density: 15 s on 4 vCPUs (Intel Xeon).", "r²SCAN single point with force-theorem magnetic anisotropy, continued from the converged state, 2 runs (11 atoms, 200 k-points, spin-polarised): 2.8 min and 9.7 min (1,600-point k-mesh for the non-self-consistent bands) on 4 vCPUs (Intel Xeon).", "Together these used 57 vCPU-minutes."]}}